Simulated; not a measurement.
{"formula": "La2Fe2Ga2C", "space_group": "C2/m", "property": "altermagnetism and spin splitting", "method": {"name": "r²SCAN", "program": "dft", "known_error": "Its classing of a given order agreed with a second analysis for all 137 antiferromagnets in our tests, so it is as sure as the calculated order and structure."}, "notes": ["The remaining notes are on the crystal's structure and ground state.", "r²SCAN puts the magnetic metals Cr, Fe and Co too low in energy beside many of their compounds, so one that has been made can seem unstable, most of all where that element is among its competing phases.", "r²SCAN can give a metal moments that are too large, or that the real one lacks, and can choose the wrong order."], "values": {"is_altermagnet": false, "largest_spin_moment_within_a_sphere_μB": 2.15}, "structure": {"cell": {"a": 11.393, "b": 4.235, "c": 7.35, "beta": 130.42}, "sites": [["La", "4i", 0.4415, 0, 0.7093], ["Fe", "4i", 0.1922, 0, 0.093], ["Ga", "4i", 0.1665, 0, 0.7302], ["C", "2a", 0, 0, 0]], "relaxed_in": "r²SCAN", "starting_structure": "a calculated one from the Alexandria database"}, "ground_state": {"method": "r²SCAN", "program": "dft", "energy_above_hull_meV_per_atom": 81, "magnetic_order": "antiferromagnetic"}, "notes_on_the_results": {"notes": ["In the calculated order, spins are opposed in all of the Fe–Fe pairs at 3.23 Å and in all at 3.65 Å. The real crystal's pattern can be another.", "It isn't an altermagnet, since an inversion takes one spin's atoms to the other's, which makes the two spins' bands the same at every k-point. None of the orders that were searched is one."]}}